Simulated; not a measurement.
{"formula": "LaCu4Ga8", "space_group": "I4/mmm", "property": "Bader charges", "method": {"name": "r²SCAN, with Bader's analysis of the density", "program": "our DFT code", "known_error": "In our tests on over 100 crystals, our DFT code's and VASP's mean charges of an element differed by 0.01 e in the median, and by about 0.3 e at most, in perchlorates, where our DFT code's match a calculation with all the electrons."}, "notes": ["A Bader charge is not an oxidation state: in a salt it's usually smaller, and in an alloy it also counts how the atoms share the space.", "Our own script averages the atoms' charges, and gives any maximum of the density on a bond between two like atoms of a non-metal or metalloid to those atoms.", "Electrons between the atoms, as in an electride, count as an atom's unless the density has a maximum there."], "structure": {"cell": {"a": 8.852, "c": 5.23}, "sites": [["La", "2a", 0, 0, 0], ["Cu", "8f", 0.25, 0.25, 0.25], ["Ga", "8i", 0.3492, 0, 0], ["Ga", "8j", 0.2774, 0.5, 0]], "relaxed_in": "r²SCAN", "starting_structure": "a calculated one, made by putting other elements into a structure from the Materials Project or the Crystallography Open Database and relaxing it with the learned potential PET-OMat"}, "values": {"mean_charges_e": {"La": 1.36, "Cu": -0.21, "Ga": -0.06}, "mean_basin_volumes_Å3": {"La": 21.0, "Cu": 13.6, "Ga": 16.2}}, "ground_state": {"method": "r²SCAN", "program": "our DFT code", "energy_above_hull_meV_per_atom": 77, "magnetic_order": "none"}, "run_times": {"this_property": ["Our DFT code, r²SCAN single point with Bader charges (13 atoms, 500 k-points): 42 s on 4 vCPUs (AMD EPYC)."]}}